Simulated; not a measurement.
{"formula": "K2MnU3O12", "space_group": "R-3m", "property": "magnetic ground state among collinear orders", "method": {"name": "r²SCAN+U (U = 1.7 eV on Mn and 1 eV on uranium)", "program": "dft", "known_error": "On oxides and halides with a U in our tests, it told rightly whether a magnet has a net moment or is an antiferromagnet in 158 of 184, missed measured ordered moments by 0.3 μB on average, and gave an order to 10 of 11 that really have none."}, "notes": ["The moments are spins alone, and a site's is that within a sphere whose radius is about 0.4 of its atom's shortest bond.", "The values with spin–orbit coupling rest on a further run, with no atom moved and the spins started along c. All the others leave it out.", "In our tests on oxides, the gap in r²SCAN with a U missed measured ones by 0.5 eV on average, and was about as often too wide as too narrow.", "With spin–orbit coupling a gap in r²SCAN+U is usually too narrow, so it needn't be nearer the real one than the gap without."], "caution": "Some of these results are doubtful; see the notes after them.", "values": {"magnetic_order": "antiferromagnetic", "kind_of_order_is_decided_in_this_method": false, "net_moment_μB_per_formula_unit": 0.0, "site_moments_μB": {"Mn": [2.59, -2.59]}, "with_spin_orbit": {"sizes_of_spin_moments_μB": {"Mn": 2.59}}, "without_it_on_the_same_k_points": {"sizes_of_spin_moments_μB": {"Mn": 2.59}}, "list_of_orders": [{"order": "the ground state's order (spins opposed in 1/3 of the Mn–Mn pairs at 7.36 Å)", "energy_meV_per_magnetic_atom": -0.4}, {"order": "spins opposed in 2/3 of the Mn–Mn pairs at 7.36 Å", "energy_meV_per_magnetic_atom": -0.1}, {"order": "parallel spins", "energy_meV_per_magnetic_atom": 0}, {"order": "spins opposed in all of the Mn–Mn pairs at 7.36 Å", "energy_meV_per_magnetic_atom": 1.1}]}, "structure": {"cell": {"a": 7.823, "c": 17.443}, "sites": [["K", "6c", 0, 0, 0.3556], ["Mn", "3a", 0, 0, 0], ["U", "9d", 0.5, 0, 0.5], ["O", "18h", 0.1155, 0.8845, 0.9399], ["O", "18h", 0.1267, 0.8733, 0.2005]], "relaxed_in": "r²SCAN+U (U = 1.7 eV on Mn and 1 eV on uranium)", "starting_structure": "a calculated one from the Alexandria database"}, "ground_state": {"method": "r²SCAN+U", "program": "dft", "energy_above_hull_meV_per_atom": 81}, "notes_on_the_results": {"notes": ["By their coarse meshes of k-points, the list's energies can be several meV off.", "The magnetic order is undecided, since the lowest states are too close to rank with confidence. One of them has a net moment of 3.0 μB per formula unit, and the values are for another. Spins are opposed in 1/3 of the Mn–Mn pairs at 7.36 Å and in 2/3 at 7.82 Å. The spins form alternating (101) layers, 6.3 Å apart. With its spins parallel, the net moment is 3.00 μB per formula unit, which counts the spin outside the spheres too. The spins lie 7.4 Å or more apart and hardly couple, so they would be paramagnetic at all but the lowest temperatures.", "This is the lowest state found from five collinear starts. The list's distances and energies, per Mn, are from rougher runs with fewer k-points, on the structure relaxed from parallel spins. With the full k-points, and relaxed only where that promised a gain, this state lies 0.5 meV per Mn below parallel spins. Relaxing this order promised next to no gain, so its structure is the one to which the parallel start relaxed. In the rougher runs, an opposed order at +1.1 meV per Mn has a gap in r²SCAN+U that is 0.12 eV wider than parallel spins'. The list leaves out the state without moments, which lies at +3359.", "The ground state's band edges weren't searched for again with spin–orbit coupling, so its gap with that may be too wide."]}}